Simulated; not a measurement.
{"formula": "RbC2N7O6", "space_group": "P-1", "property": "Seebeck coefficient against doping and temperature", "of": {"carriers": "electrons"}, "method": {"name": "Boltzmann equation at a constant relaxation time, on HSE06's bands with spin–orbit coupling, as our own script fitted them to its levels and r²SCAN's", "program": "The DFT code and BoltzTraP2 26.3.1", "known_error": "In our only tests with gaps over 1 eV in r²SCAN, on three oxides and TiCoSb, whose gaps reach 2.2 eV, it fell short of all 14 measured coefficients, typically by a third."}, "notes": ["BoltzTraP2 interpolated the bands from 46 k-points that symmetry leaves distinct, and misses further points near the edges by about 1 meV.", "Each mass is that of one parabolic band with as many electrons and the same conductivity or Seebeck coefficient.", "While one sign of carrier conducts, the coefficient depends on how the relaxation time changes with energy, and not on its length. The second set of values has scattering in proportion to the density of states, which in doped crystals missed measurements by more, nearly always falling short, and sometimes had the wrong sign.", "Doping only moves the Fermi level in the static crystal's bands, which is crude at 10²¹ per cm³. Phonon drag and polarons are left out, and whether the crystal can be so doped or so heated isn't calculated.", "The remaining notes are on the crystal's structure and ground state.", "The gap in r²SCAN is typically 20 to 30% too narrow, by our tests."], "caution": "Some of these results are doubtful; see the notes after them.", "structure": {"cell": {"a": 5.901, "b": 7.608, "c": 9.955, "alpha": 84.98, "beta": 78.24, "gamma": 88.39}, "sites": [["Rb", "2i", 0.2426, 0.2029, 0.3354], ["C", "2i", 0.3396, 0.2809, 0.777], ["C", "2i", 0.4822, 0.7035, 0.3492], ["N", "2i", 0.1633, 0.1384, 0.7654], ["N", "2i", 0.2077, 0.4527, 0.8146], ["N", "2i", 0.2155, 0.6206, 0.5138], ["N", "2i", 0.2684, 0.7845, 0.5288], ["N", "2i", 0.3468, 0.5657, 0.4001], ["N", "2i", 0.4369, 0.2158, 0.9087], ["N", "2i", 0.437, 0.8411, 0.4254], ["O", "2i", 0.0009, 0.5471, 0.1684], ["O", "2i", 0.0633, 0.1671, 0.671], ["O", "2i", 0.1421, 0.0122, 0.8497], ["O", "2i", 0.3265, 0.2592, 0.0173], ["O", "2i", 0.3307, 0.5728, 0.8265], ["O", "2i", 0.3898, 0.8742, 0.1108]], "relaxed_in": "r²SCAN", "starting_structure": "a measured one from the Crystallography Open Database"}, "values": {"net_doping_per_cm3": [1e+18, 1e+19, 1e+20, 1e+21], "seebeck_coefficient_microvolt_per_K": {"300 K": [-718, -520, -321, -113], "600 K": [-764, -566, -367, -168], "900 K": [-799, -600, -402, -204]}, "seebeck_coefficient_with_scattering_by_density_of_states_microvolt_per_K": {"300 K": [-711, -513, -314, -110], "600 K": [-754, -556, -357, -156], "900 K": [-786, -588, -389, -190]}, "seebeck_coefficient_by_axis_microvolt_per_K": {"best conducting": {"300 K": [-720, -521, -322, -110], "600 K": [-745, -546, -347, -140], "900 K": [-774, -576, -377, -181]}, "second": {"300 K": [-715, -517, -318, -117], "600 K": [-790, -591, -394, -201], "900 K": [-824, -626, -427, -225]}, "third": {"300 K": [-748, -550, -352, -149], "600 K": [-850, -651, -454, -263], "900 K": [-883, -685, -486, -288]}}, "conductivity_over_relaxation_time_1e18_per_ohm_m_s": {"300 K": [0.0021, 0.021, 0.2, 1.7], "600 K": [0.0013, 0.013, 0.13, 1.2], "900 K": [0.00098, 0.0098, 0.097, 0.87]}, "conductivity_over_relaxation_time_by_axis_1e18_per_ohm_m_s": {"best conducting": {"300 K": [0.0039, 0.039, 0.39, 3.4], "600 K": [0.0024, 0.024, 0.24, 2.0], "900 K": [0.0016, 0.016, 0.15, 1.3]}, "second": {"300 K": [0.0022, 0.021, 0.21, 1.7], "600 K": [0.0016, 0.016, 0.15, 1.4], "900 K": [0.0013, 0.013, 0.13, 1.2]}, "third": {"300 K": [7e-05, 0.0007, 0.007, 0.068], "600 K": [7.3e-05, 0.00073, 0.0073, 0.074], "900 K": [8e-05, 0.0008, 0.008, 0.082]}}, "fermi_level_above_the_conduction_band_bottom_eV": {"300 K": [-0.17, -0.11, -0.05, 0.02], "600 K": [-0.38, -0.27, -0.15, -0.01], "900 K": [-0.61, -0.44, -0.26, -0.07]}, "conductivity_mass_in_electron_masses": {"300 K": [14, 14, 14, 16], "600 K": [21, 21, 21, 24], "900 K": [29, 29, 29, 32]}, "seebeck_mass_in_electron_masses": {"300 K": [5.7, 5.7, 5.6, 4.2], "600 K": [4.1, 4.1, 4.0, 3.6], "900 K": [3.5, 3.5, 3.5, 3.3]}, "highest_power_factor_over_relaxation_time_1e10_W_per_m_K2_s": {"300 K": 3.1, "600 K": 3.4, "900 K": 3.7}, "doping_at_that_power_factor_per_cm3": {"300 K": 4e+20, "600 K": 7e+20, "900 K": 1e+21}, "seebeck_coefficient_at_that_power_factor_microvolt_per_K": {"300 K": -195, "600 K": -194, "900 K": -204}, "gap_of_these_bands_eV": 3.9}, "ground_state": {"method": "r²SCAN", "program": "dft", "energy_above_hull_meV_per_atom": 732, "magnetic_order": "none"}, "notes_on_the_results": {"notes": ["The electrons are so heavy that they may hop rather than move in bands, which the calculation assumes.", "The bands are r²SCAN's, corrected by a fit to HSE06's own levels at 49 k-points. Near the edges the fit misses a point that is left out of it by about 10 meV, on average.", "The bands have a gap of 3.90 eV, against a gap of 2.61 eV in r²SCAN with spin–orbit coupling.", "Within 0.3 eV of their bottom, the conduction bands have minima at Γ (one valley), at the zone-boundary point k = (0, 0.5, 0) (one valley, 0.13 eV higher), at the zone-boundary point k = (0.5, 0.5, 0) (one valley, 0.20 eV higher) and at the zone-boundary point k = (0.5, 0.5, 0.5) (one valley, 0.28 eV higher). Here k is in the reciprocal axes of the conventional cell. Near the valence band's top the fit misses one of HSE06's own levels by 50 meV. Valleys with a barrier of under 15 meV between them count as one.", "The values without an axis are for grains of all orientations side by side. In so low a symmetry the axes are the conductivity's principal ones, which are found anew at each doping and temperature. It can conduct under 5% as well along the third as it does at best, so the coefficient there is of little use.", "The highest power factor is sought among the dopings of 10¹⁷ to 10²¹ per cm³ that give the coefficient the carriers' own sign, and leave the Fermi level within 0.5 eV of the gap. At 900 K it is still rising at one of those limits."]}, "run_times": {"this_property": ["r²SCAN+SOC single point with band energies, 4 runs (32 atoms, 24 k-points): from 21 s (bands at 16 k-points) to 2.0 min (bands at 46 k-points) on 16 vCPUs, summing to 4.0 min.", "Gaussian-process model of a hybrid's correction to the bands, 4 runs: 1 to 2 s each on 4 vCPUs (AMD EPYC), summing to 7 s.", "HSE06+SOC single point with band energies, 6 runs (32 atoms, 12 k-points, light settings): from 69 s to 3.7 min (both of those: bands at 6 k-points) on 32 vCPUs (Intel Xeon), summing to 12 min.", "BoltzTraP2, band interpolation and Boltzmann transport (32 atoms, 16 bands, 46 irreducible k-points): 3 s on 4 vCPUs (AMD EPYC).", "BoltzTraP2, band interpolation and search for valleys (32 atoms, 16 bands, 46 irreducible k-points): 2 s on 4 vCPUs (AMD EPYC).", "Together these used 7.5 vCPU-hours."]}}